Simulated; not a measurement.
{"formula": "SrAgTeF", "space_group": "P4/nmm", "property": "Bader charges", "method": {"name": "r²SCAN, with Bader's analysis of the density", "program": "our DFT code", "known_error": "In our tests on over 100 crystals, our DFT code's and VASP's mean charges of an element differed by 0.01 e in the median, and by about 0.3 e at most, in perchlorates, where our DFT code's match a calculation with all the electrons."}, "notes": ["A Bader charge is not an oxidation state: in a salt it's usually smaller, and in an alloy it also counts how the atoms share the space.", "Our own script averages the atoms' charges, and gives any maximum of the density on a bond between two like atoms of a non-metal or metalloid to those atoms.", "The values leave out spin–orbit coupling.", "The remaining notes are on the crystal's structure and ground state.", "r²SCAN puts Cu's and Ag's filled d levels too high, so such a compound's gap is typically 0.6 to 1.1 eV too narrow, and can close.", "With spin–orbit coupling a gap in r²SCAN is usually too narrow, so it needn't be nearer the real one than the gap without."], "structure": {"origin_choice": 2, "cell": {"a": 4.333, "c": 9.692}, "sites": [["Ag", "2a", 0.75, 0.25, 0], ["Sr", "2c", 0.25, 0.25, 0.3656], ["Te", "2c", 0.25, 0.25, 0.8013], ["F", "2b", 0.75, 0.25, 0.5]], "relaxed_in": "r²SCAN", "starting_structure": "a calculated one from the Materials Project"}, "values": {"mean_charges_e": {"Ag": 0.15, "Sr": 1.62, "Te": -0.9, "F": -0.88}, "mean_basin_volumes_Å3": {"Ag": 20.8, "Sr": 18.2, "Te": 37.3, "F": 14.7}}, "ground_state": {"method": "r²SCAN", "program": "our DFT code", "energy_above_hull_meV_per_atom": 0, "magnetic_order": "none"}, "run_times": {"this_property": ["Our DFT code, r²SCAN single point with Bader charges (8 atoms, 216 k-points): 9 s on 4 vCPUs (Intel Xeon)."]}}